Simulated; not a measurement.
{"formula": "YIrP", "space_group": "P6_3/mmc", "property": "Bader charges", "method": {"name": "r²SCAN, with Bader's analysis of the density", "program": "our DFT code", "known_error": "In our tests on over 100 crystals, our DFT code's and VASP's mean charges of an element differed by 0.01 e in the median, and by about 0.3 e at most, in perchlorates, where our DFT code's match a calculation with all the electrons."}, "notes": ["A Bader charge is not an oxidation state: in a salt it's usually smaller, and in an alloy it also counts how the atoms share the space.", "Our own script averages the atoms' charges, and gives any maximum of the density on a bond between two like atoms of a non-metal or metalloid to those atoms.", "Electrons between the atoms, as in an electride, count as an atom's unless the density has a maximum there.", "The values leave out spin–orbit coupling."], "caution": "The crystal's structure or ground state is in some doubt; see the notes after the results.", "structure": {"cell": {"a": 3.988, "c": 8.223}, "sites": [["Y", "2a", 0, 0, 0], ["Ir", "2c", "1/3", "2/3", 0.25], ["P", "2d", "1/3", "2/3", 0.75]], "relaxed_in": "r²SCAN", "starting_structure": "a calculated one from the Alexandria database"}, "values": {"mean_charges_e": {"Y": 1.84, "Ir": -1.24, "P": -0.6}, "mean_basin_volumes_Å3": {"Y": 14.5, "Ir": 24.0, "P": 18.1}}, "ground_state": {"method": "r²SCAN", "program": "our DFT code", "energy_above_hull_meV_per_atom": 41, "magnetic_order": "none"}, "notes_on_the_results": {"notes": ["The remaining notes are on the crystal's structure and ground state.", "The crystal lies 41 meV per atom above another structure of this formula, one from Alexandria in space group P2_13."]}, "run_times": {"this_property": ["Our DFT code, r²SCAN single point with Bader charges (6 atoms, 882 k-points): 23 s on 4 vCPUs (Intel Xeon)."]}}